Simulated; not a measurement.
{"formula": "BaZrSi2O7", "space_group": "C2", "property": "spin–orbit splittings at the band edges", "method": {"name": "r²SCAN with spin–orbit coupling", "program": "dft", "known_error": "In our tests on 11 semiconductors with no atom heavier than tellurium, r²SCAN's split-off energies were typically 5% under the measured ones (in Carrier and Wei, arXiv:cond-mat/0403409), while its gaps are usually too narrow, and its spin splittings have had only one test against measurement (Sakano et al., arXiv:1205.3005)."}, "notes": ["The bands, and so the gap, were made self-consistent with spin–orbit coupling, with no atom moved.", "Coordinates of k are in the reciprocal axes of the conventional cell.", "The remaining notes are on the crystal's structure and ground state.", "The gap in r²SCAN is typically 20 to 30% too narrow, by our tests."], "structure": {"cell": {"a": 7.192, "b": 8.848, "c": 4.718, "beta": 98.82}, "sites": [["Ba", "2a", 0, 0, 0], ["Zr", "2a", 0, 0.5931, 0], ["Si", "4c", 0.2066, 0.2704, 0.4312], ["O", "2b", 0, 0.2029, 0.5], ["O", "4c", 0.1481, 0.77, 0.2739], ["O", "4c", 0.164, 0.4287, 0.2533], ["O", "4c", 0.2117, 0.6449, 0.7721]], "relaxed_in": "r²SCAN", "starting_structure": "a calculated one from the Alexandria database"}, "values": {"r²SCAN_gap_without_the_coupling_eV": 4.91, "r²SCAN_gap_with_the_coupling_eV": 4.89, "valence_top_at": "near k = (0.69, 0, −0.29)", "conduction_bottom_at": "zone-boundary point k = (0, 1, 0)", "valence_spin_splitting_meV": 17, "conduction_spin_splitting_meV": 0, "conduction_spin_splitting_coefficient_α_eV_Å": 0.08}, "ground_state": {"method": "r²SCAN", "program": "dft", "energy_above_hull_meV_per_atom": 76, "magnetic_order": "none"}, "notes_on_the_results": {"notes": ["Without the coupling, neither edge is a threefold level that lies clear of the other bands, so no split-off energy is given.", "Spins at the valence edge: the band's two branches lie 17 meV apart, with their spins roughly along [0 0 1]. The edge is a valley away from the k-points at which time reversal makes them meet, so it has no linear coefficient. Of such points the band comes nearest to the edge at Γ, 16 meV lower, near which its branches part by 2αk, with α of 0.08 eV Å along [1 0 3] and next to nothing across it.", "Spins at the conduction edge: the band's two branches lie within 1 meV of each other. Near the zone-boundary point k = (0, 1, 0) they part by 2αk, with a linear coefficient α of 0.08 eV Å along [0 1 0], under 0.05 roughly along [1 0 2], and next to nothing at right angles to both. The spins point towards the point or away from it, in a radial pattern, one way where k lies roughly along [3 0 1] and the other way where it lies across that. Their component along any one axis makes up at most 88% of their squared length, with each direction of k weighted by its splitting squared. Rashba's pattern makes up 1% of the spins' squared length, with the same weights.", "The remaining notes are on the crystal's structure and ground state.", "The crystal lies 76 meV per atom above another structure of this formula, one built by analogy with a form of SrZrSi₂O₇, in space group P2_1/c."]}, "run_times": {"this_property": ["r²SCAN+SOC single point with band energies (11 atoms, 75 k-points, with a search for the band edges over many further k-points): 19 s on 16 vCPUs (AMD EPYC)."]}}